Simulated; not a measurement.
{"series": "H that takes the H off one passivated site (at H119, a dangling bond on Si, backed by three Si (a centre of the Pb family)) in a stack of Si₄O₅N₂ on Si(001), by that H", "what_changes": "that H", "about": "These values are gathered from the members' own records, and the series may have further members that aren't given here. A pair of members is compared in the methods that have both. The methods disagree on it if two put it in opposite orders, each by more than any stated margin, and it's otherwise too close to tell if one is within that margin. Signs are counted likewise. A percentage is null where the mean size is within the margin. Agreement between methods doesn't show that they're right.", "quantities": [{"quantity": "the barrier from the start, in eV", "methods_and_checks": ["Plane-wave PAW DFT, with waves that fade out about a cutoff of 510 eV and end at 561, the one k-point (¼, ¼, ¼) and 0.01 eV of Gaussian smearing. A learned potential proposed each route, and r²SCAN and HSE06 each relaxed its ends and its elastic band, unless a member's note says otherwise. The other hybrids are single points on HSE06's path, and the other functionals on r²SCAN's. Each member has its own lowest route, so the partner atoms can differ, as well as what the series changes. A route has a start and an end. Each is this route's own local minimum, with the reactants or the products side by side, and their lowest form can lie well under it. A site alone was relaxed once from the clean stack's structure, with no search for lower forms. Against 10 measured activation energies of H₂'s reaction with dangling bonds and of the H's loss, with zero-point terms, HSE06 was 0.35 eV off on average (16% of their size). That missed our marks, but beat predicting no change between like cases. The others' mean misses were: HISS 0.36 eV (17%), r²SCAN 0.39 eV (18%). At the Si and Ge of a channel, its barriers counted from H₂ in the gas were on average 0.33 eV too low (21%), and its energies to free an H atom 0.48 eV too high (18%). Some of the measured barriers count from H₂ dissolved in the oxide, which could move that first error by 0.1 eV (6%) either way. Those are all in Si, SiGe, SiC or SiO₂, and no other material's, passivant's or step's energy was checked."], "members": [{"member": "H in a bond of the channel, with the charge −1", "note": "The step is Si–H + H in a bond of the channel → bare Si + H₂, in a cell of charge −1. In HSE06 and r²SCAN H238 starts on Si105 alone, and not midway in a bond.", "HSE06": 0.73, "HISS": 0.85, "r²SCAN": 0.64}, {"member": "a proton on an anion", "note": "The step is Si–H + H on an anion → bare Si + H₂, in a cell of charge +1. In HSE06 and r²SCAN the end's H₂ is stretched, so it is bound to the site and not free.", "HSE06": 1.09, "HISS": 1.21, "r²SCAN": 0.99}], "agreement": {"margin": 0.05, "all methods": {"on_each_member's_sign": {"agree": 2, "disagree": 0}, "on_each_pair's_order": {"agree": 1, "disagree": 0}}, "HISS against HSE06": {"on_each_member's_sign": {"agree": 2, "disagree": 0}, "on_each_pair's_order": {"agree": 1, "disagree": 0}, "mean_difference": 0.12, "mean_absolute_difference_as_percent_of_the_mean_size": 13.2, "mean_absolute_difference_in_changes_between_members_as_percent_of_their_mean_size": 0.0}, "r²SCAN against HSE06": {"on_each_member's_sign": {"agree": 2, "disagree": 0}, "on_each_pair's_order": {"agree": 1, "disagree": 0}, "mean_difference": -0.095, "mean_absolute_difference_as_percent_of_the_mean_size": 10.4, "mean_absolute_difference_in_changes_between_members_as_percent_of_their_mean_size": 2.8}}}, {"quantity": "the reverse barrier, in eV", "methods_and_checks": ["Plane-wave PAW DFT, with waves that fade out about a cutoff of 510 eV and end at 561, the one k-point (¼, ¼, ¼) and 0.01 eV of Gaussian smearing. A learned potential proposed each route, and r²SCAN and HSE06 each relaxed its ends and its elastic band, unless a member's note says otherwise. The other hybrids are single points on HSE06's path, and the other functionals on r²SCAN's. Each member has its own lowest route, so the partner atoms can differ, as well as what the series changes. A route has a start and an end. Each is this route's own local minimum, with the reactants or the products side by side, and their lowest form can lie well under it. A site alone was relaxed once from the clean stack's structure, with no search for lower forms. Against 10 measured activation energies of H₂'s reaction with dangling bonds and of the H's loss, with zero-point terms, HSE06 was 0.35 eV off on average (16% of their size). That missed our marks, but beat predicting no change between like cases. The others' mean misses were: HISS 0.36 eV (17%), r²SCAN 0.39 eV (18%). At the Si and Ge of a channel, its barriers counted from H₂ in the gas were on average 0.33 eV too low (21%), and its energies to free an H atom 0.48 eV too high (18%). Some of the measured barriers count from H₂ dissolved in the oxide, which could move that first error by 0.1 eV (6%) either way. Those are all in Si, SiGe, SiC or SiO₂, and no other material's, passivant's or step's energy was checked."], "members": [{"member": "H in a bond of the channel, with the charge −1", "note": "The step is Si–H + H in a bond of the channel → bare Si + H₂, in a cell of charge −1. In HSE06 and r²SCAN H238 starts on Si105 alone, and not midway in a bond.", "HSE06": 0.28, "HISS": 0.36, "r²SCAN": 0.22}, {"member": "a proton on an anion", "note": "The step is Si–H + H on an anion → bare Si + H₂, in a cell of charge +1. In HSE06 and r²SCAN the end's H₂ is stretched, so it is bound to the site and not free.", "HSE06": 0.25, "HISS": 0.29, "r²SCAN": 0.24}], "agreement": {"margin": 0.05, "all methods": {"on_each_member's_sign": {"agree": 2, "disagree": 0}, "on_each_pair's_order": {"agree": 0, "disagree": 0, "too_close_to_tell": 1}}, "HISS against HSE06": {"on_each_member's_sign": {"agree": 2, "disagree": 0}, "on_each_pair's_order": {"agree": 0, "disagree": 0, "too_close_to_tell": 1}, "mean_difference": 0.06, "mean_absolute_difference_as_percent_of_the_mean_size": 22.6, "mean_absolute_difference_in_changes_between_members_as_percent_of_their_mean_size": null}, "r²SCAN against HSE06": {"on_each_member's_sign": {"agree": 2, "disagree": 0}, "on_each_pair's_order": {"agree": 0, "disagree": 0, "too_close_to_tell": 1}, "mean_difference": -0.035, "mean_absolute_difference_as_percent_of_the_mean_size": 13.2, "mean_absolute_difference_in_changes_between_members_as_percent_of_their_mean_size": null}}}, {"quantity": "the reaction energy, in eV", "methods_and_checks": ["Plane-wave PAW DFT, with waves that fade out about a cutoff of 510 eV and end at 561, the one k-point (¼, ¼, ¼) and 0.01 eV of Gaussian smearing. A learned potential proposed each route, and r²SCAN and HSE06 each relaxed its ends and its elastic band, unless a member's note says otherwise. The other hybrids are single points on HSE06's path, and the other functionals on r²SCAN's. Each member has its own lowest route, so the partner atoms can differ, as well as what the series changes. A route has a start and an end. Each is this route's own local minimum, with the reactants or the products side by side, and their lowest form can lie well under it. A site alone was relaxed once from the clean stack's structure, with no search for lower forms. Against 10 measured activation energies of H₂'s reaction with dangling bonds and of the H's loss, with zero-point terms, HSE06 was 0.35 eV off on average (16% of their size). That missed our marks, but beat predicting no change between like cases. The others' mean misses were: HISS 0.36 eV (17%), r²SCAN 0.39 eV (18%). At the Si and Ge of a channel, its barriers counted from H₂ in the gas were on average 0.33 eV too low (21%), and its energies to free an H atom 0.48 eV too high (18%). Some of the measured barriers count from H₂ dissolved in the oxide, which could move that first error by 0.1 eV (6%) either way. Those are all in Si, SiGe, SiC or SiO₂, and no other material's, passivant's or step's energy was checked."], "members": [{"member": "H in a bond of the channel, with the charge −1", "note": "The step is Si–H + H in a bond of the channel → bare Si + H₂, in a cell of charge −1. In HSE06 and r²SCAN H238 starts on Si105 alone, and not midway in a bond.", "HSE06": 0.45, "HISS": 0.49, "r²SCAN": 0.42}, {"member": "a proton on an anion", "note": "The step is Si–H + H on an anion → bare Si + H₂, in a cell of charge +1. In HSE06 and r²SCAN the end's H₂ is stretched, so it is bound to the site and not free.", "HSE06": 0.84, "HISS": 0.92, "r²SCAN": 0.75}], "agreement": {"margin": 0.05, "all methods": {"on_each_member's_sign": {"agree": 2, "disagree": 0}, "on_each_pair's_order": {"agree": 1, "disagree": 0}}, "HISS against HSE06": {"on_each_member's_sign": {"agree": 2, "disagree": 0}, "on_each_pair's_order": {"agree": 1, "disagree": 0}, "mean_difference": 0.06, "mean_absolute_difference_as_percent_of_the_mean_size": 9.3, "mean_absolute_difference_in_changes_between_members_as_percent_of_their_mean_size": 10.3}, "r²SCAN against HSE06": {"on_each_member's_sign": {"agree": 2, "disagree": 0}, "on_each_pair's_order": {"agree": 1, "disagree": 0}, "mean_difference": -0.06, "mean_absolute_difference_as_percent_of_the_mean_size": 9.3, "mean_absolute_difference_in_changes_between_members_as_percent_of_their_mean_size": 15.4}}}]}